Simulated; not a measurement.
{"formula": "TeSe", "space_group": "I4/mmm", "property": "plasma frequency and Fermi velocity", "method": {"name": "r²SCAN+rVV10", "program": "The DFT code and BoltzTraP2 26.3.1", "known_error": "In our tests on 28 metals, its plasma frequencies missed the measured ones by 13% in the median and were mostly too high, most of all in the magnets Fe and FeSn, at 1.7 and 2.6 times the measured."}, "notes": ["BoltzTraP2 interpolated the bands from 1183 irreducible k-points. The sums over the Fermi surface are at 300 K, without spin–orbit coupling. The plasma frequency is Drude's, unscreened. All electrons are taken to have one mean free path λ, which isn't calculated. Correlations that make electrons heavier are left out."], "caution": "The crystal's structure or ground state is in some doubt; see the notes after the results.", "structure": {"cell": {"a": 4.1, "c": 12.959}, "sites": [["Te", "4e", 0, 0, 0.1166], ["Se", "4e", 0, 0, 0.3687]], "relaxed_in": "r²SCAN+rVV10", "starting_structure": "a calculated one from the Alexandria database"}, "values": {"plasma_frequency_eV": 8.99, "rms_fermi_velocity_1e5_m_per_s": 15.6, "resistivity_times_mean_free_path_1e-16_ohm_m2": 9.58, "lowest_plasma_frequency_eV": 1.64, "highest_plasma_frequency_eV": 10.95, "resistivity_times_mean_free_path_along_best_axis_1e-16_ohm_m2": 6.46, "resistivity_times_mean_free_path_along_worst_axis_1e-16_ohm_m2": 275}, "ground_state": {"method": "r²SCAN+rVV10", "program": "dft", "energy_above_hull_meV_per_atom": 88, "magnetic_order": "none"}, "notes_on_the_results": {"notes": ["The plasma frequency is 10.95 eV in the ab plane and 1.64 along c, with a root mean square of 8.99. On their own k-mesh, these sums have 0.34 states per eV and atom at the Fermi level.", "The resistivity times λ is 6.46 × 10⁻¹⁶ Ω m² in the ab plane and 275 along c, with a harmonic mean of 9.58.", "The remaining notes are on the crystal's structure and ground state.", "Another structure of this formula, one from the Materials Project in space group P1, whose strongest bonds, judged by their lengths, form chains, lies 86 meV per atom below the crystal."]}, "run_times": {"this_property": ["r²SCAN+rVV10 single point with band energies, 5 runs (4 atoms, 400 k-points): from 13 s (bands at 87 k-points) to 20 s (bands at 320 k-points) on 4 vCPUs (AMD EPYC), summing to 81 s.", "r²SCAN+rVV10 single point with band energies, 2 runs (4 atoms, 400 k-points): 8 s (bands at 525 k-points) and 13 s (bands at 1,183 k-points) on 16 vCPUs (AMD EPYC).", "BoltzTraP2, band interpolation and Boltzmann transport, 4 runs (4 atoms, 5 bands): from 10 s (87 irreducible k-points) to 16 s (1,183 irreducible k-points) on 4 vCPUs, summing to 50 s.", "Together these used 14 vCPU-minutes."]}}